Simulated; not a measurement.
{"formula": "MgCd7O8", "space_group": "P3m1", "property": "point defect", "of": {"defect": "V on Mg's site"}, "method": {"name": "HSE06 supercell at one k-point, with the atoms held where r²SCAN left them after a search in PBEsol, and corrected for its size", "program": "VASP 6.6.1, with our DFT code for the band gap and the permittivities, and pydefect 0.10.1 for the correction", "known_error": "Twelve levels of V to Ni in five semiconductors, none an oxide or halide, lay 0.2 eV too near the valence band on average and up to 0.75."}, "notes": ["Charges from +3 to +1 were calculated, in a supercell of 96 atoms whose images lie 11.2 Å apart. There, at one mean-value k-point, away from Γ, VASP relaxed 13 defect structures with PBEsol, and then, with r²SCAN, the best at each charge that the defect held. A relaxation stops, often at its first step in the second functional, once it is predicted to gain under 4 meV more in the first or 8 meV in the second, and that gain is counted. One that runs out of steps may have up to 50 meV left. The size correction (after Kumagai and Oba) uses a static permittivity of 9.7 to 11.0 by axis, from our DFT code's perturbation theory with r²SCAN. That functional gives this crystal a direct gap of only 0.51 eV, so the permittivity is a rough one, from a coarse k-mesh that avoids the points of high symmetry.", "Where V has a partly filled d or f shell, its levels are less sure, since its structures and spins come from semilocal functionals, and a hybrid too can misplace such a shell.", "Only the nearest neighbours are listed, so longer bonds may be left out.", "The remaining notes are on the crystal's structure and ground state.", "The gap of an oxide of Zn, Cd, In or tetravalent Sn in r²SCAN is often half the real one."], "caution": "Some of these results are doubtful; see the notes after them.", "structure": {"cell": {"a": 7.184, "c": 5.597}, "sites": [["Mg", "1a", 0, 0, 0], ["Cd", "1b", "1/3", "2/3", 0.4919], ["Cd", "3d", 0.5026, 0.4974, 0.9916], ["Cd", "3d", 0.8376, 0.1624, 0.498], ["O", "1a", 0, 0, 0.3512], ["O", "1b", "1/3", "2/3", 0.8873], ["O", "3d", 0.5019, 0.4981, 0.3877], ["O", "3d", 0.8464, 0.1536, 0.8947]], "relaxed_in": "r²SCAN", "starting_structure": "a calculated one, made by putting other elements into a structure from the Materials Project or the Crystallography Open Database and relaxing it with the learned potential PET-OMat"}, "values": {"host_band_gap_eV": 1.46, "stable_charges": null, "transition_levels": [{"charges": "+3/+2", "above_valence_band_eV": 1.09, "below_conduction_band_eV": 0.37}, {"charges": "+2/+1", "above_valence_band_eV": null, "below_conduction_band_eV": null}, {"charges": "+1/0", "above_valence_band_eV": null, "below_conduction_band_eV": null}]}, "ground_state": {"method": "r²SCAN", "program": "our DFT code", "energy_above_hull_meV_per_atom": 89, "magnetic_order": "none"}, "notes_on_the_results": {"notes": ["VASP then ran HSE06 on two of the defect's structures and on the perfect cell, with the atoms held. Those are the states that were stable in r²SCAN or might become so, with any other spin that lay lowest in PBEsol but that neither of the two could hold, and the hybrid hasn't tested any other charge. The valence-band top is the perfect cell's highest level, moved by r²SCAN's step from its k-point to the true top, and the gap of 1.5 eV is HSE06's by our DFT code.", "As the Fermi level rises through the gap, the defect's charge seems to go from +3 to +2, then +1, then 0. (+3/+2) lies 1.09 eV above the valence-band top and 0.37 eV below the conduction-band bottom. (+2/+1) isn't settled: at a charge of +1, a further electron may well be held like the one before it, but this method can't show by how much. (+1/0) isn't settled: at a charge of +1, a further electron may well be held like the one before it, but this method can't show by how much. It isn't known whether the defect can turn negative.", "Counting from the valence-band top, the study from r²SCAN's energies, in the same gap, has (+3/+2) at 1.35 eV; (+2/+1) not settled; (+1/0) not settled. That study's energy at a charge of +2 isn't plain r²SCAN's, whose self-interaction tends to spread a carrier. The trapped electron's energy is taken from its orbital, as calculated in the same structure without that carrier. Not all of that study's levels are settled.", "At a charge of +3, it has 4 O at 1.75 Å, where Mg had 4 O at 1.97 to 2.00 Å. At a charge of +2, with one unpaired electron and 97% of the atoms' spin on one V, it has 4 O at 1.80 Å, where Mg had 4 O at 1.97 to 2.00 Å.", "At a charge of +3, HSE06 leaves a force of 0.8 eV/Å, net of any in the perfect cell, on an atom, so that state might gain up to some tenths of an eV by relaxing."]}, "run_times": {"this_property": ["Our DFT code, r²SCAN single point (16 atoms, 48 k-points): 10 s on 4 vCPUs (Intel Xeon).", "Our DFT code, HSE06 single point (16 atoms, 80 k-points): 66 s on 16 vCPUs (AMD EPYC).", "Our DFT code, r²SCAN single point with band energies (16 atoms, 96 k-points, bands at 4 k-points): 20 s on 4 vCPUs (AMD EPYC).", "Our DFT code, r²SCAN DFPT permittivity and Born charges with their ground state (16 atoms, 36 k-points): 3.5 min on 16 vCPUs (AMD EPYC).", "Our DFT code, r²SCAN DFPT Γ-point phonons with their ground state (16 atoms, 36 k-points): 27 min on 16 vCPUs (AMD EPYC).", "pydefect, finite-size charge corrections, 19 runs: 2 to 3 s each on 4 vCPUs, summing to 47 s.", "Its runs, timed or not, include those on the perfect crystal, and the semilocal search for the defect's structures."]}}